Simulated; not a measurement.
{"formula": "Mg3Ga2Cl8", "space_group": "C2/m", "property": "effective masses", "method": {"name": "r²SCAN+rVV10 without spin–orbit coupling or phonons, as the bare bands' conductivity masses, averaged over each edge's carriers at 300 K", "program": "The DFT code and BoltzTraP2 26.3.1", "known_error": "In our tests against HSE06 with spin–orbit coupling, r²SCAN's mean masses were 8% off for the electrons of 12 semiconductors and 13% off for the holes of nine, which were mostly too light."}, "notes": ["The layers lie in the bc plane.", "A carrier's mass is the harmonic mean over directions.", "The distance to the next band is the least at one k-point, among the states within 0.1 eV of the edge.", "Coordinates of k are in the reciprocal axes of the conventional cell.", "The remaining notes are on the crystal's structure and ground state.", "The gap of a halide in r²SCAN+rVV10 is typically 25 to 35% too narrow, by our tests."], "values": {"electron_mass_mₑ": 2.0, "electron_masses_by_direction_mₑ": {"at 18° from the normal to the bc plane": 1.2, "at 18° from c": 2.2, "along b": 6.0}, "electron_mass_within_layers_mₑ": 3.0, "electron_density_of_states_mass_mₑ": 5.0, "effective_density_of_conduction_states_at_300_K_per_cm3": 2.8e+20, "conduction_bottom_at": "near k = (0.6, 0.16, −0.34)", "distance_to_the_next_conduction_band_eV": 0.01, "hole_mass_mₑ": 1.3, "hole_masses_by_direction_mₑ": {"at 9° from a": 0.66, "at 9° from the normal to the ab plane": 1.6, "along b": 4.8}, "hole_mass_within_layers_mₑ": 2.3, "hole_density_of_states_mass_mₑ": 2.3, "effective_density_of_valence_states_at_300_K_per_cm3": 8.9e+19, "valence_top_at": "near k = (1, 0.19, 0)", "distance_to_the_next_valence_band_eV": 0.24}, "structure": {"cell": {"a": 14.783, "b": 7.336, "c": 6.368, "beta": 107.62}, "sites": [["Mg", "2a", 0, 0, 0], ["Mg", "4h", 0, 0.2564, 0.5], ["Ga", "4i", 0.2847, 0, 0.8478], ["Cl", "4i", 0.0968, 0, 0.3988], ["Cl", "4i", 0.3948, 0, 0.5607], ["Cl", "8j", 0.0975, 0.2376, 0.8946]], "relaxed_in": "r²SCAN+rVV10", "starting_structure": "a calculated one from the Alexandria database"}, "ground_state": {"method": "r²SCAN+rVV10", "program": "dft", "energy_above_hull_meV_per_atom": 84, "magnetic_order": "none"}, "run_times": {"this_property": ["r²SCAN+rVV10 single point with band energies, 5 runs (13 atoms, 30 k-points): from 6 s (bands at 266 k-points) to 14 s (bands at 55 k-points) on 16 vCPUs, summing to 52 s.", "r²SCAN+rVV10 single point with band energies (13 atoms, 30 k-points, bands at 1 k-point): 9 s on 4 vCPUs (Intel Xeon).", "BoltzTraP2, band interpolation and Boltzmann transport (13 atoms, 6 bands, 566 irreducible k-points): 7 s on 4 vCPUs (Intel Xeon).", "Together these used 15 vCPU-minutes."]}}